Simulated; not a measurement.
{"formula": "Co2PdBr6", "space_group": "C2/c", "property": "relaxed structure and formation energy", "method": {"name": "r²SCAN+U+rVV10 (U = 2.3 eV on Co)", "program": "dft", "known_error": "On oxides and halides with a U in our tests, it missed measured formation enthalpies by 0.03 eV per atom and volumes by 2% on average. Its competing phases and elements may have used any of our builds. Put on one zero, their energies agreed within 0.13 meV per atom in nine of ten, but about one magnetic run in fifty ended in another state."}, "notes": ["A learned potential took the relaxation's first steps, and DFT finished it. No distortion of lower symmetry was looked for, except any that an order of spins or orbitals brings, so the crystal may be unstable against one.", "The hull is built from a list of measured and predicted phases of these elements, in the same method. Most of those were relaxed by a learned potential and then loosely by DFT, which in a few left the potential's cell as it was.", "The energies of the metals with a U, and of O₂, F₂ and Cl₂, each have a shift that is fitted to measured formation enthalpies.", "A label such as Br1 counts that element's sites, in the structure's order.", "Our list of phases has no other structure of this formula, so none was compared.", "In our tests on five chlorides and bromides, the gap in r²SCAN with a U was up to 1.5 eV too narrow.", "r²SCAN+U+rVV10 can choose the wrong magnetic order, or give one to a crystal that really has none."], "caution": "Some of these results are doubtful; see the notes after them.", "structure": {"cell": {"a": 12.32, "b": 10.869, "c": 7.287, "beta": 91.97}, "sites": [["Co", "8f", 0.1861, 0.0717, 0.3003], ["Pd", "4e", 0, 0.403, 0.25], ["Br", "8f", 0.1189, 0.4274, 0.6509], ["Br", "8f", 0.1202, 0.0958, 0.6088], ["Br", "8f", 0.1258, 0.2516, 0.1249]], "relaxed_in": "r²SCAN+U+rVV10 (U = 2.3 eV on Co)", "before_relaxation": {"source": "a calculated one from the Alexandria database", "space_group": "C2/c", "cell": {"a": 12.583, "b": 11.119, "c": 7.372, "beta": 93.77}, "sites": [["Co", "8f", 0.1921, 0.0735, 0.2961], ["Pd", "4e", 0, 0.4033, 0.25], ["Br", "8f", 0.1202, 0.4263, 0.6613], ["Br", "8f", 0.1261, 0.0818, 0.595], ["Br", "8f", 0.1276, 0.2501, 0.1416]]}}, "values": {"formation_energy_eV_per_atom": -0.495, "energy_above_hull_meV_per_atom": 91, "band_gap_eV": 0.86, "gap_is_direct": false, "least_direct_gap_eV": 0.98, "density_g_per_cm3": 4.79, "volume_Å3_per_atom": 27.09, "magnetic_order": "antiferromagnetic", "kind_of_order_is_decided_in_this_method": true, "net_moment_μB_per_formula_unit": 0.0, "dimensions_of_bonding": 3, "is_polar": false, "nearest_neighbours_Å": {"Co–Br": 2.42, "Pd–Br": 2.46}, "neighbours": {"Co": "4 Br (2 at 2.42, 1 at 2.43 and 1 at 2.44 Å) [CoBr₄ tetrahedron, angles 102 to 120°]", "Pd": "6 Br (2 at 2.46, 2 at 2.48 and 2 at 3.23 Å) [PdBr₄ square, angles 84 to 96°]", "Br1": "1 Co at 2.42 Å and 2 Pd at 2.48 and 3.23 Å", "Br2": "2 Co at 2.42 and 2.43 Å (110° apart)", "Br3": "1 Co at 2.44 Å and 1 Pd at 2.46 Å (Co–Br–Pd 122°)"}, "shortest_distances_of_other_pairs_Å": {"Co–Co": 3.96}, "lowest_mixture_of_other_formulas": [{"formula": "CoBr2", "space_group": "P-3m1", "share_of_atoms": 0.667, "formation_energy_eV_per_atom": -0.679, "structure_is_from": "the Materials Project"}, {"formula": "PdBr2", "space_group": "P2_1/c", "share_of_atoms": 0.333, "formation_energy_eV_per_atom": -0.4, "structure_is_by_analogy": true}], "energy_above_that_mixture_meV_per_atom": 91}, "notes_on_the_results": {"notes": ["Through its 4 Br, Co shares corners with 2 Co (Co–Br–Co 110°) and 3 Pd. Through its 6 Br, Pd shares edges with 2 Pd, and corners with 6 Co.", "The formation energy is relative to Co's fitted energy, fcc Pd (ferromagnetic in r²SCAN+rVV10, unlike the real metal; the moments lower that metal by about 10 meV per Pd atom) and solid Br₂.", "Occupations of the d shells' natural orbitals, out of 1 for each spin, with U = 2.3 eV on Co: Co, majority 1.00 × 3, 0.99 × 2 and minority 0.99 × 2, 0.14, 0.11, 0.10.", "The electrons with a U may settle in several states, and this is the lowest that a search found in this cell.", "The least direct gap lies at a point near k = (0.21, 0.46, 0.04). Here k is in the reciprocal axes of the conventional cell."]}, "run_times": {"relaxation_and_ground_state": ["The learned potential PET-OMat, first guess at the structure, which DFT may not use (18 atoms): 9 s on 4 vCPUs (AMD EPYC).", "r²SCAN+U+rVV10 single point, 20 runs (spin-polarised): from 13 s (18 atoms, 12 k-points, light settings) to 1.7 min (36 atoms, 32 k-points, light settings) on 16 vCPUs (Intel Xeon), summing to 11 min.", "r²SCAN+U+rVV10 single point (18 atoms, 36 k-points, light settings): 27 s on 4 vCPUs (Intel Xeon).", "r²SCAN+U+rVV10 search for the lowest filling of the orbitals, 2 runs (18 atoms, 9 k-points, spin-polarised, light settings): 96 s to 6.7 min each on 4 vCPUs (Intel Xeon).", "r²SCAN+U+rVV10 relaxation (18 atoms, 36 k-points, spin-polarised, 6 steps): 96 s on 16 vCPUs (Intel Xeon).", "r²SCAN+U+rVV10 single point with band energies, 2 runs (18 atoms, 80 k-points, spin-polarised): 74 s (bands at 50 k-points) and 1.9 min (bands at 134 k-points) on 16 vCPUs (Intel Xeon).", "Together these used 4.7 vCPU-hours."]}}